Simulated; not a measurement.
{"formula": "TaNb6Pd", "space_group": "Pm-3", "property": "relaxed structure and formation energy", "method": {"name": "r²SCAN", "program": "dft", "known_error": "On alloys and other crystals with few anions or none in our tests, it missed measured formation enthalpies by 0.05 eV per atom and volumes by 1.5% on average. Its competing phases and elements may have used any of our builds. Put on one zero, their energies agreed within 0.13 meV per atom in nine of ten, but about one magnetic run in fifty ended in another state."}, "notes": ["A learned potential took the relaxation's first steps, and DFT finished it. No distortion of lower symmetry was looked for, except any that an order of spins or orbitals brings, so the crystal may be unstable against one.", "The values with spin–orbit coupling rest on a further run, with no atom moved. All the others leave it out.", "The hull is built from a list of measured and predicted phases of these elements, in the same method. Most of those were relaxed by a learned potential and then loosely by DFT, which in a few left the potential's cell as it was.", "In our tests the cohesive energies of 22 transition metals missed by 0.4 eV per atom on average, and a compound carries its elements' errors in proportion.", "The states at the Fermi level are averaged over about 0.1 eV.", "The formation energy is relative to bcc Ta, bcc Nb and fcc Pd (ferromagnetic in r²SCAN, unlike the real metal; the moments lower that metal by about 10 meV per Pd atom).", "Our list of phases has no other structure of this formula, so none was compared."], "structure": {"cell": {"a": 5.229}, "sites": [["Ta", "1a", 0, 0, 0], ["Nb", "6f", 0.2498, 0, 0.5], ["Pd", "1b", 0.5, 0.5, 0.5]], "relaxed_in": "r²SCAN", "before_relaxation": {"source": "a calculated one from the Alexandria database", "space_group": "Pm-3", "cell": {"a": 5.257}, "sites": [["Ta", "1a", 0, 0, 0], ["Nb", "6f", 0.2501, 0, 0.5], ["Pd", "1b", 0.5, 0.5, 0.5]]}}, "values": {"formation_energy_eV_per_atom": -0.062, "energy_above_hull_meV_per_atom": 48, "cohesive_energy_eV_per_atom": 6.39, "band_gap_eV": 0.0, "states_at_fermi_level_per_eV_per_atom": 1.5, "unenhanced_sommerfeld_coefficient_mJ_per_K2_per_mol_of_atoms": 3.54, "density_g_per_cm3": 9.81, "volume_Å3_per_atom": 17.87, "magnetic_order": "none", "formation_energy_with_spin_orbit_eV_per_atom": -0.066, "band_gap_with_spin_orbit_eV": 0.0, "states_at_fermi_level_with_spin_orbit_per_eV_per_atom": 1.49, "dimensions_of_bonding": 3, "is_polar": false, "nearest_neighbours_Å": {"Nb–Nb": 2.61, "Nb–Pd": 2.92, "Ta–Nb": 2.92}, "neighbours": {"Ta": "12 Nb at 2.92 Å [icosahedron]", "Nb": "10 Nb (1 at 2.61, 1 at 2.62 and 8 at 3.20 Å), 2 Ta at 2.92 Å and 2 Pd at 2.92 Å", "Pd": "12 Nb at 2.92 Å [icosahedron]"}, "lowest_mixture_of_other_formulas": [{"formula": "Nb15Pd", "space_group": "Pm-3m", "share_of_atoms": 0.667, "formation_energy_eV_per_atom": -0.062, "structure_is_from": "our own calculations"}, {"formula": "TaNbPd", "space_group": "P4/nmm", "share_of_atoms": 0.208, "formation_energy_eV_per_atom": -0.266, "structure_is_from": "Alexandria"}, {"formula": "Ta4Nb4Pd", "space_group": "I4/mmm", "share_of_atoms": 0.125, "formation_energy_eV_per_atom": -0.109, "structure_is_by_analogy": true}], "energy_above_that_mixture_meV_per_atom": 48}, "notes_on_the_results": {"notes": ["No lower state came from starting with parallel or opposed spins."]}, "run_times": {"relaxation_and_ground_state": ["The learned potential PET-MAD, first guess at the structure, which DFT may not use (8 atoms): 9 s on 4 vCPUs (Intel Xeon).", "r²SCAN single point, 14 runs (8 atoms): from 9 s (250 k-points, light settings) to 53 s (250 k-points, spin-polarised, light settings) on 4 vCPUs (Intel Xeon), summing to 4.8 min.", "r²SCAN single point, 4 runs (16 atoms, spin-polarised, light settings): from 6 s (5×5×5 k-mesh) to 16 s (128 k-points) on 16 vCPUs (AMD EPYC), summing to 39 s.", "r²SCAN relaxation (8 atoms, 250 k-points, 4 steps): 13 s on 4 vCPUs (Intel Xeon).", "r²SCAN single point with band energies (8 atoms, 432 k-points, bands at 100 k-points): 26 s on 4 vCPUs (Intel Xeon).", "r²SCAN single point with density of states (8 atoms, 128 k-points, 1,024-point k-mesh for the density of states): 16 s on 4 vCPUs (Intel Xeon).", "r²SCAN+SOC single point with density of states (8 atoms, 128 k-points, 1,024-point k-mesh for the density of states): 16 s on 16 vCPUs (Intel Xeon).", "Together these used 38 vCPU-minutes."]}}